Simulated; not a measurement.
{"formula": "KNaSe5", "space_group": "Cm", "property": "band gap", "method": {"name": "HSE06, without phonons or spin–orbit coupling, but for the values that name the coupling", "program": "dft", "known_error": "In our tests on 150 semiconductors to which it gave 1 to 4 eV, HSE06 missed the measured gap by 0.3 eV on average, and was up to about 1 eV too narrow in ionic ones."}, "notes": ["HSE06's band edges were sought on its k-mesh, at points where the ground state's bands lie at or near their edges, and where its own levels pointed to a narrower gap. So a place that symmetry doesn't fix is usually taken from those bands, and is only rough.", "Coordinates of k are in the reciprocal axes of the conventional cell."], "structure": {"cell": {"a": 9.98, "b": 8.106, "c": 5.072, "beta": 114.55}, "sites": [["K", "2a", 0, 0, 0], ["Na", "2a", 0.3866, 0, 0.7474], ["Se", "2a", 0.6835, 0, 0.349], ["Se", "4b", 0.0927, 0.2677, 0.5971], ["Se", "4b", 0.2696, 0.2535, 0.0845]], "relaxed_in": "r²SCAN+rVV10", "starting_structure": "a calculated one from the Open Quantum Materials Database"}, "values": {"band_gap_eV": 1.21, "gap_type": "indirect", "valence_top_at": "Γ", "conduction_bottom_at": "near k = (0, 0.53, 0.5)", "least_direct_gap_eV": 1.55, "least_direct_gap_at": "zone-boundary point k = (0, 0, 0.5)", "band_gap_with_spin_orbit_eV": 1.19}, "ground_state": {"method": "r²SCAN+rVV10", "program": "dft", "energy_above_hull_meV_per_atom": 26, "band_gap_eV": 0.75, "magnetic_order": "none"}, "notes_on_the_results": {"notes": ["The gap with spin–orbit coupling is HSE06's, less the 0.02 eV that the coupling takes from the gap in r²SCAN on this structure."]}, "run_times": {"this_property": ["HSE06 single point with band energies (7 atoms, 90 k-points, bands at 5 k-points): 28 s on 16 vCPUs (Intel Xeon).", "r²SCAN single point, 2 runs (7 atoms): 9 s (48 k-points) and 30 s (245 k-points) on 4 vCPUs (Intel Xeon).", "r²SCAN single point with band energies (7 atoms, 120 k-points, bands at 192 k-points): 12 s on 16 vCPUs (Intel Xeon).", "r²SCAN single point with band energies (7 atoms, 120 k-points, bands at 39 k-points): 36 s on 4 vCPUs (Intel Xeon).", "r²SCAN+SOC single point with band energies (7 atoms, 90 k-points, with a search for the band edges over many further k-points): 67 s on 16 vCPUs (Intel Xeon).", "Together these used 34 vCPU-minutes.", "Of these, the runs added for a study of the band edges with spin–orbit coupling (methods run: r²SCAN, r²SCAN+SOC) used 26 vCPU-minutes.", "A calculation may also rest on runs that weren't added for it."]}}